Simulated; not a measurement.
{"formula": "ZnBe3O4", "space_group": "I-42m", "property": "vacancy", "of": {"defect": "O vacancy", "charge": 0}, "method": {"name": "r²SCAN supercell, relaxed in a fixed cell", "program": "dft", "known_error": "In 25 pure metals the vacancy's energy was 0.3 eV from the measured one on average and up to 1.1 eV off, and O's in twelve oxides 0.8 eV and up to 1.9; no alloy or metallic compound was checked, and of magnetic compounds only two oxides, whose O vacancies were 0.3 and 0.9 eV too high."}, "notes": ["It is in a supercell of 128 atoms that repeats every 11.2 Å.", "In the compound the chemical potential of O is at most its element's, and wherever it is lower, the vacancy costs less by as much.", "Only the neutral defect was calculated, though in a crystal with a gap a charged one may cost less.", "The remaining notes are on the crystal's structure and ground state.", "The gap in r²SCAN is typically 20 to 30% too narrow, by our tests."], "values": {"formation_energy_with_its_atom_put_in_its_element_eV": 6.0, "the_same_with_no_atom_moved_eV": 6.95, "element_as": "O₂ molecules", "change_of_net_moment_muB": 0.0}, "structure": {"cell": {"a": 4.021, "c": 7.839}, "sites": [["Zn", "2a", 0, 0, 0], ["Be", "2b", 0, 0, 0.5], ["Be", "4d", 0, 0.5, 0.25], ["O", "8i", 0.2209, 0.2209, 0.3631]], "relaxed_in": "r²SCAN", "starting_structure": "a calculated one from the Materials Project"}, "ground_state": {"method": "r²SCAN", "program": "dft", "energy_above_hull_meV_per_atom": 83, "magnetic_order": "none"}, "notes_on_the_results": {"notes": ["Relaxing moves the nearest atoms: 3 Be by 0.12 Å outwards on average; 1 Zn by 0.52 Å inwards.", "The crystal's gap in r²SCAN is 5.16 eV, and the vacancy leaves 2.0 electrons in it, about 1.7 eV above the valence band.", "A learned potential (PET-OMat) gave DFT its first guess, and found no other low minimum by pushing the atoms around this vacancy. From the undistorted crystal, DFT reached the same energy."]}, "run_times": {"this_property": ["The learned potential PET-OMat, relaxations of a supercell with a vacancy (127 atoms, 1 defect position): 67 s on 16 vCPUs (AMD EPYC).", "r²SCAN relaxation in a fixed cell, 3 runs (2×2×2 k-mesh): from 15 s (127 atoms, 5 steps) to 44 s (128 atoms, 5 steps) on 16 vCPUs, summing to 1.7 min.", "r²SCAN single point, 6 runs (127 atoms): from 18 s to 66 s (both of those: 2×2×2 k-mesh, spin-polarised) on 16 vCPUs, summing to 4.1 min.", "r²SCAN single point, 2 runs (8 atoms): 6 s (256 k-points) and 7 s (128 k-points) on 4 vCPUs (Intel Xeon).", "Together these used 1.9 vCPU-hours.", "Its runs, timed or not, include those on the perfect crystal, but not any shared ones behind its element's energy."]}}